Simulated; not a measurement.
{"formula": "La2O2Te", "space_group": "P6_3/mmc", "property": "band gap", "method": {"name": "HSE06, without phonons or spin–orbit coupling, but for the values that name the coupling", "program": "dft", "known_error": "In our tests on 150 semiconductors to which it gave 1 to 4 eV, HSE06 missed the measured gap by 0.3 eV on average, and was up to about 1 eV too narrow in ionic ones."}, "notes": ["The change that spin–orbit coupling makes to the gap is from HSE06 made self-consistent with it.", "In our tests on 16 gaps under 4 eV, HSE06 with the coupling was 0.2 eV narrower than measured on average, and it can be 1 eV narrower in an ionic crystal."], "values": {"band_gap_eV": 1.94, "gap_type": "direct", "valence_top_at": "Γ", "conduction_bottom_at": "Γ", "least_direct_gap_eV": 1.94, "band_gap_with_spin_orbit_eV": 1.65, "least_direct_gap_with_spin_orbit_eV": 1.65}, "structure": {"cell": {"a": 4.151, "c": 15.225}, "sites": [["La", "4f", "1/3", "2/3", 0.0985], ["O", "4f", "1/3", "2/3", 0.5585], ["Te", "2b", 0, 0, 0.25]], "relaxed_in": "r²SCAN", "starting_structure": "a guess, made by putting other elements into another crystal's structure, and relaxing or resizing it with learned potentials"}, "ground_state": {"method": "r²SCAN", "program": "dft", "energy_above_hull_meV_per_atom": 115, "band_gap_eV": 1.42, "band_gap_with_spin_orbit_eV": 1.17, "magnetic_order": "none"}, "notes_on_the_results": {"notes": ["The remaining notes are on the crystal's structure and ground state.", "The crystal lies 115 meV per atom above another structure of this formula, a measured one (COD 1522145) in space group I4/mmm."]}, "run_times": {"this_property": ["HSE06 single point with band energies (10 atoms, 98 k-points, bands at 3 k-points): 24 s on 16 vCPUs (AMD EPYC).", "HSE06 single point (10 atoms, 32 k-points): 11 s on 16 vCPUs (AMD EPYC).", "HSE06+SOC single point (10 atoms, 32 k-points): 52 s on 16 vCPUs (AMD EPYC).", "Together these used 23 vCPU-minutes."]}}